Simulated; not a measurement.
{"formula": "C13H10Br2N2", "space_group": "C2/c", "property": "Bader charges", "method": {"name": "r²SCAN+rVV10, with Bader's analysis of the density", "program": "our DFT code", "known_error": "In our tests on over 100 crystals, our DFT code's and VASP's mean charges of an element differed by 0.01 e in the median, and by about 0.3 e at most, in perchlorates, where our DFT code's match a calculation with all the electrons."}, "notes": ["Sites are numbered by element in the order of the structure's list, and are given only where an element's atoms differ by 0.05 e or more.", "A Bader charge is not an oxidation state: in a salt it's usually smaller, and in an alloy it also counts how the atoms share the space.", "Our own script averages the atoms' charges, and gives any maximum of the density on a bond between two like atoms of a non-metal or metalloid to those atoms.", "The remaining notes are on the crystal's structure and ground state.", "In a crystal of molecules, the gap in r²SCAN+rVV10 was typically 35 to 45% narrower than by G₀W₀ in our tests."], "values": {"mean_charges_e": {"C": 0.17, "H": 0.06, "N": -1.27, "Br": -0.14}, "charges_of_unlike_sites_e": {"C1": 0.02, "C2": 0.02, "C3": 0.06, "C4": -0.01, "C5": 0.0, "C6": 0.08, "C7": 0.93, "H1": 0.02, "H2": 0.15, "H3": 0.01, "H4": 0.1, "H5": 0.04}, "mean_basin_volumes_Å3": {"C": 8.8, "H": 6.3, "N": 22.0, "Br": 37.1}}, "structure": {"cell": {"a": 12.76, "b": 10.516, "c": 9.149, "beta": 104.9}, "sites": [["C", "4e", 0, 0.0516, 0.25], ["C", "8f", 0.0283, 0.268, 0.5422], ["C", "8f", 0.0624, 0.1728, 0.7866], ["C", "8f", 0.0805, 0.2576, 0.9292], ["C", "8f", 0.0932, 0.0342, 0.8352], ["C", "8f", 0.106, 0.2224, 0.659], ["C", "8f", 0.2185, 0.2216, 0.6709], ["H", "8f", 0.0265, 0.1143, 0.1718], ["H", "8f", 0.0417, 0.3097, 0.4404], ["H", "8f", 0.1042, 0.0253, 0.9573], ["H", "8f", 0.143, 0.2219, 0.0249], ["H", "8f", 0.1712, 0.0086, 0.8147], ["N", "8f", 0.1882, 0.2826, 0.3096], ["Br", "8f", 0.1332, 0.4329, 0.9052]], "relaxed_in": "r²SCAN+rVV10", "starting_structure": "a measured one from the Crystallography Open Database"}, "ground_state": {"method": "r²SCAN+rVV10", "program": "our DFT code", "energy_above_hull_meV_per_atom": 376, "magnetic_order": "none"}, "notes_on_the_results": {"notes": ["The remaining notes are on the crystal's structure and ground state.", "Its volume ends 6% smaller than in the measured structure from which it began. The calculation leaves out thermal and zero-point expansion."]}, "run_times": {"this_property": ["Our DFT code, r²SCAN+rVV10 single point with Bader charges (54 atoms, 75 k-points): 22 s on 16 vCPUs (AMD EPYC)."]}}